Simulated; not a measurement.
{"formula": "LiUO2(BO3)", "space_group": "P2_1/c", "property": "refractive index and optical absorption", "method": {"name": "r²SCAN by independent particles, moved to HSE06's gap, without excitons, local fields, phonons or spin–orbit coupling", "program": "dft", "known_error": "In our tests on 54 crystals with direct gaps over 1.2 eV, it missed the refractive index measured below the gap by 3% on average, while Abbe numbers were about a quarter too high, and absorption near the edge was often only half the measured."}, "notes": ["The onsets share the error of HSE06's gap.", "The remaining notes are on the crystal's structure and ground state.", "Where empty 5f levels set the gap, that in r²SCAN can be far narrower than a hybrid functional's, and we haven't tested it against measurement.", "With spin–orbit coupling a gap in r²SCAN is usually too narrow, so it needn't be nearer the real one than the gap without."], "caution": "Some of these results are doubtful; see the notes after them.", "structure": {"cell": {"a": 5.778, "b": 10.586, "c": 6.848, "beta": 105.25}, "sites": [["Li", "4e", 0.0514, 0.2289, 0.125], ["U", "4e", 0.3997, 0.5655, 0.7285], ["B", "4e", 0.2794, 0.6476, 0.2001], ["O", "4e", 0.147, 0.7435, 0.67], ["O", "4e", 0.1617, 0.05, 0.1791], ["O", "4e", 0.3472, 0.5856, 0.0477], ["O", "4e", 0.3517, 0.1759, 0.7143], ["O", "4e", 0.3588, 0.5903, 0.3863]], "relaxed_in": "r²SCAN", "starting_structure": "a measured one from the Crystallography Open Database"}, "values": {"refractive_index_at_long_wavelengths": 1.84, "electronic_permittivity": 3.4, "refractive_index_at_589_nm": 1.89, "refractive_index_at_589_nm_by_polarisation": {"perpendicular to the bc plane": 1.86, "along c": 1.9, "along b": 1.91}, "birefringence_at_long_wavelengths": 0.044, "birefringence_at_589_nm": 0.052, "abbe_number": 25, "onset_of_direct_absorption_at_1_per_μm_eV": 4.04, "onset_above_band_gap_eV": 0.08, "onset_of_direct_absorption_at_10_per_μm_eV": 4.11, "direct_absorption_at_589_nm_per_μm": 0, "efficiency_of_an_ideal_solar_cell_0.5_μm_thick_by_direct_absorption_percent": 0.0}, "ground_state": {"method": "r²SCAN", "program": "dft", "energy_above_hull_meV_per_atom": 0, "magnetic_order": "none"}, "notes_on_the_results": {"notes": ["Every transition is moved up by 1.61 eV, which makes the least direct gap 3.95 eV, as in HSE06. That is also its band gap.", "The transition across r²SCAN's least direct gap, at Γ, is forbidden or nearly so: its Kane energy 2|p|²/m is under 0.01 eV. No transition at that point up to 3.0 eV higher has a mean Kane energy of 1 eV.", "Some polarisation reaches 1 per μm at 4.01 eV, and at 4.35 eV all of them do, a spread of 0.34 eV. The first polarisation lies along c and the last along b, 90° apart.", "Up to 11 eV, the mean ε₂, smoothed, has peaks of 2.5 at 4.9 eV, 1.5 at 6.6 eV and 2.4 at 8.5 eV.", "With an empty 5f shell, the real absorption can begin far under HSE06's gap. UO₃'s begins about 1 eV under it (Wei et al., Chem. Sci. 16, 6744, 2025), and uranyl salts absorb from 2.5 eV (Skrodzki et al., Sci. Rep. 8, 11629, 2018), though our HSE06 gives UO₂F₂ a gap of 5.0 eV. If p, d or f levels of uranium form a band edge, spin–orbit coupling mixes them, which can brighten a weak or forbidden transition, though not one that parity forbids, and can shrink the spread between polarisations. r²SCAN misplaces the f levels of uranium, so the transitions from or to them are unreliable.", "Spin–orbit coupling, which is left out, narrows the least direct gap by 0.18 eV, and may move the onsets by as much.", "A uranyl group also absorbs light from about 2.5 eV (Skrodzki et al., 2018, Sci. Rep. 8, 11629), by an excitation within the group, which a band gap leaves out."]}, "run_times": {"this_property": ["HSE06 single point with band energies (32 atoms, 24 k-points, bands at 4 k-points): 3.5 min on 16 vCPUs (AMD EPYC).", "r²SCAN single point with independent-particle optics, 2 runs (32 atoms, 48 k-points): 53 s (1 k-point for the optics, 93 empty bands) and 4.7 min (138 empty bands) on 16 vCPUs.", "Together these used 2.4 vCPU-hours."]}}